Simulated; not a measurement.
{"formula": "CeTiV2O6", "space_group": "P1", "property": "relaxed structure and formation energy", "method": {"name": "r²SCAN+U (U = 1 eV on Ce, 1.4 eV on Ti and 1 eV on V)", "program": "dft", "known_error": "On oxides and halides of Ce and uranium in our tests, it missed measured formation enthalpies by 0.04 eV per atom on average."}, "notes": ["A learned potential took the relaxation's first steps, and DFT finished it. No distortion of lower symmetry was looked for, except any that an order of spins or orbitals brings, so the crystal may be unstable against one.", "The hull is built from a list of measured and predicted phases of these elements, in the same method. Most of those were relaxed by a learned potential and then loosely by DFT, which in a few left the potential's cell as it was.", "The energies of the metals with a U, and of O₂, F₂ and Cl₂, each have a shift that is fitted to measured formation enthalpies.", "A label such as V1 counts that element's sites, in the structure's order.", "The formation energy is relative to Ce's fitted energy, Ti's fitted energy, V's fitted energy and O₂'s fitted energy.", "Its gap is called direct or indirect in the zone of the magnetic cell, which is twice as large as the crystal's primitive cell and folds its bands.", "In our tests on oxides, the gap in r²SCAN with a U missed measured ones by 0.5 eV on average, and was about as often too wide as too narrow.", "r²SCAN+U can choose the wrong magnetic order, or give one to a crystal that really has none.", "With a U, an order of the d orbitals can distort a crystal far more than it really does."], "caution": "Some of these results are doubtful; see the notes after them.", "structure": {"cell": {"a": 5.271, "b": 5.29, "c": 5.642, "alpha": 117.17, "beta": 90.62, "gamma": 119.18}, "sites": [["Ce", "1a", 0, 0, 0], ["Ti", "1a", 0.5207, 0.0426, 0.5664], ["V", "1a", 0.2118, 0.4379, 0.6537], ["V", "1a", 0.722, 0.4514, 0.1758], ["O", "1a", 0.1443, 0.5958, 0.4048], ["O", "1a", 0.3777, 0.3145, 0.8635], ["O", "1a", 0.4485, 0.2618, 0.4019], ["O", "1a", 0.5526, 0.9392, 0.8678], ["O", "1a", 0.8062, 0.9498, 0.4031], ["O", "1a", 0.9327, 0.4827, 0.8635]], "relaxed_in": "r²SCAN+U (U = 1 eV on Ce, 1.4 eV on Ti and 1 eV on V)", "before_relaxation": {"source": "a calculated one from the Alexandria database", "space_group": "R3", "cell": {"a": 5.368, "c": 14.506}, "sites": [["Ce", "3a", 0, 0, 0], ["Ti", "3a", 0, 0, 0.4893], ["V", "3a", 0, 0, 0.2857], ["V", "3a", 0, 0, 0.7895], ["O", "9b", 0.0015, 0.3486, 0.2117], ["O", "9b", 0.0311, 0.7328, 0.3876]]}}, "values": {"formation_energy_eV_per_atom": -3.001, "energy_above_hull_meV_per_atom": 75, "band_gap_eV": 0.65, "gap_is_direct": false, "least_direct_gap_eV": 0.66, "density_g_per_cm3": 5.5, "volume_Å3_per_atom": 11.65, "magnetic_order": "antiferromagnetic", "kind_of_order_is_decided_in_this_method": true, "net_moment_μB_per_formula_unit": 0.0, "dimensions_of_bonding": 3, "is_polar": true, "nearest_neighbours_Å": {"Ti–O": 1.92, "V–O": 1.93, "Ce–O": 2.29}, "neighbours": {"Ce": "6 O at 2.29 to 2.60 Å [CeO₆ octahedron, uneven bonds, angles 69 to 113°; 3 more O at 3.14 to 3.21 Å]", "Ti": "6 O at 1.92 to 2.09 Å [TiO₆ octahedron, angles 77 to 105°]", "V1": "6 O at 1.93 to 2.11 Å [VO₆ octahedron, angles 78 to 99°]", "V2": "6 O at 2.10 to 2.14 Å [VO₆ octahedron, angles 75 to 100°]", "O1, O3 and O5": "1 Ti at 1.92 to 1.94 Å, 2 V at 2.04 to 2.14 Å and 1 Ce at 2.54 to 2.60 Å", "O2, O4 and O6": "2 V at 1.93 to 2.12 Å, 1 Ti at 2.04 to 2.09 Å and 1 Ce at 2.29 to 2.31 Å"}, "shortest_distances_of_other_pairs_Å": {"Ti–V": 2.92, "Ce–V": 3.13, "Ce–Ti": 3.65, "V–V": 3.76}, "lowest_mixture_of_other_formulas": [{"formula": "CeVO3", "space_group": "P2_1/c", "share_of_atoms": 0.5, "formation_energy_eV_per_atom": -3.247, "structure_is_from": "the Materials Project"}, {"formula": "TiVO3", "space_group": "R-3", "share_of_atoms": 0.5, "formation_energy_eV_per_atom": -2.905, "structure_is_from": "the Materials Project"}], "energy_above_that_mixture_meV_per_atom": 75}, "notes_on_the_results": {"notes": ["The crystal's relaxation began in space group R3 with 10 atoms in the primitive cell, and didn't keep that symmetry.", "Through its 6 O, Ce shares a face with 1 V, edges with 3 V, and corners with 6 Ti and 3 V. Through its 6 O, Ti shares a face with 1 V, edges with 3 V, and corners with 6 Ce and 3 V. Through its 6 O, V1 shares a face with 1 Ce, edges with 3 Ti, and corners with 3 Ce and 6 V (V–O–V 128 to 152°). Through its 6 O, V2 shares a face with 1 Ti, edges with 3 Ce, and corners with 3 Ti and 6 V (V–O–V 128 to 152°).", "No other structure of this formula was found to lie lower.", "Occupations of the f and d shells' natural orbitals, out of 1 for each spin, with U = 1 eV on Ce and 1.4 eV on Ti and 1 eV on V: Ce, majority 0.98, 0.05, 0.03 × 2, 0.02, 0.01 × 2 and minority 0.03, 0.02 × 2, 0.01 × 4; Ti, majority 0.29, 0.28, 0.19, 0.18, 0.16 and minority 0.29, 0.28, 0.18, 0.16 × 2; V2, majority 0.93 × 2, 0.91, 0.17, 0.16 and minority 0.14 × 2, 0.05 × 2, 0.04; V1, majority 0.98, 0.96, 0.27, 0.22, 0.17 and minority 0.22, 0.20, 0.11, 0.08 × 2.", "The electrons with a U may settle in several states, and this is the lowest that a search found in this cell. The orbitals with a U have less symmetry than the starting structure, and the atoms were free to follow. The moment on Ce is the spin alone, without the orbital moment, which opposes the spin and is usually larger."]}, "run_times": {"relaxation_and_ground_state": ["The learned potential PET-OMat, first guess at the structure, which DFT may not use (10 atoms): 6 s on 4 vCPUs (Intel Xeon).", "r²SCAN+U single point, 16 runs: from 31 s (20 atoms, 24 k-points, spin-polarised, light settings) to 8.2 min (10 atoms, 100 k-points, spin-polarised) on 4 vCPUs (Intel Xeon), summing to 30 min.", "r²SCAN+U single point, 61 runs (spin-polarised): from 13 s (20 atoms, 96 k-points, light settings) to 12 min (20 atoms, 200 k-points) on 16 vCPUs, summing to 2.1 h.", "r²SCAN+U search for the lowest filling of the orbitals, 3 runs (spin-polarised, light settings): from 28 s (10 atoms, 25 k-points) to 3.7 min (10 atoms, 3×3×3 k-mesh) on 4 vCPUs (Intel Xeon), summing to 5.4 min.", "r²SCAN+U relaxation, 13 runs (spin-polarised): from 57 s (10 atoms, 196 k-points, 10 steps) to 61 min (20 atoms, 80 k-points, 12 steps) on 16 vCPUs, summing to 4.2 h.", "r²SCAN+U relaxation, 2 runs (20 atoms, 90 k-points, spin-polarised): 24 min (15 steps) and 33 min (12 steps) on 32 vCPUs (Intel Xeon).", "r²SCAN+U relaxation, with its SCF unconverged, 6 runs (20 atoms, spin-polarised): from 2.3 min (80 k-points) to 23 min (80 k-points, 3 steps) on 16 vCPUs, summing to 58 min.", "r²SCAN+U single point with band energies, 2 runs (20 atoms, 200 k-points, spin-polarised): 87 s (bands at 45 k-points) and 4.9 min (bands at 274 k-points) on 16 vCPUs.", "Together these used 150 vCPU-hours."]}}